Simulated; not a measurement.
{"formula": "Pt5Cu2Al", "space_group": "Pbam", "property": "Bader charges", "method": {"name": "r²SCAN, with Bader's analysis of the density", "program": "our DFT code", "known_error": "In our tests on over 100 crystals, our DFT code's and VASP's mean charges of an element differed by 0.01 e in the median, and by about 0.3 e at most, in perchlorates, where our DFT code's match a calculation with all the electrons."}, "notes": ["Sites are numbered by element in the order of the structure's list, and are given only where an element's atoms differ by 0.05 e or more.", "A Bader charge is not an oxidation state: in a salt it's usually smaller, and in an alloy it also counts how the atoms share the space.", "Our own script averages the atoms' charges, and gives any maximum of the density on a bond between two like atoms of a non-metal or metalloid to those atoms.", "Electrons between the atoms, as in an electride, count as an atom's unless the density has a maximum there.", "The values leave out spin–orbit coupling."], "structure": {"cell": {"a": 5.371, "b": 10.697, "c": 3.935}, "sites": [["Pt", "2a", 0, 0, 0], ["Pt", "4g", 0.0392, 0.2593, 0], ["Pt", "4h", 0.2121, 0.6111, 0.5], ["Cu", "4h", 0.2099, 0.8663, 0.5], ["Al", "2c", 0, 0.5, 0]], "relaxed_in": "r²SCAN", "starting_structure": "a calculated one from the Alexandria database"}, "values": {"mean_charges_e": {"Pt": -0.61, "Cu": 0.43, "Al": 2.21}, "charges_of_unlike_sites_e": {"Pt1": -0.59, "Pt2": -0.49, "Pt3": -0.75}, "mean_basin_volumes_Å3": {"Pt": 17.7, "Cu": 10.0, "Al": 4.7}}, "ground_state": {"method": "r²SCAN", "program": "our DFT code", "energy_above_hull_meV_per_atom": 22, "magnetic_order": "none"}, "run_times": {"this_property": ["Our DFT code, r²SCAN single point with Bader charges (16 atoms, 420 k-points): 34 s on 16 vCPUs (Intel Xeon)."]}}